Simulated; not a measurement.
{"formula": "Ti3Rh2Zn", "space_group": "P-3m1", "property": "Bader charges", "method": {"name": "r²SCAN, with Bader's analysis of the density", "program": "our DFT code", "known_error": "In our tests on over 100 crystals, our DFT code's and VASP's mean charges of an element differed by 0.01 e in the median, and by about 0.3 e at most, in perchlorates, where our DFT code's match a calculation with all the electrons."}, "notes": ["Sites are numbered by element in the order of the structure's list, and are given only where an element's atoms differ by 0.05 e or more.", "A Bader charge is not an oxidation state: in a salt it's usually smaller, and in an alloy it also counts how the atoms share the space.", "Our own script averages the atoms' charges, and gives any maximum of the density on a bond between two like atoms of a non-metal or metalloid to those atoms.", "Electrons between the atoms, as in an electride, count as an atom's unless the density has a maximum there."], "structure": {"cell": {"a": 4.351, "c": 5.532}, "sites": [["Ti", "1a", 0, 0, 0], ["Ti", "2d", "1/3", "2/3", 0.3152], ["Rh", "2d", "1/3", "2/3", 0.7821], ["Zn", "1b", 0, 0, 0.5]], "relaxed_in": "r²SCAN", "starting_structure": "a calculated one from the Alexandria database"}, "values": {"mean_charges_e": {"Ti": 1.36, "Rh": -1.81, "Zn": -0.48}, "charges_of_unlike_sites_e": {"Ti1": 1.31, "Ti2": 1.39}, "mean_basin_volumes_Å3": {"Ti": 10.3, "Rh": 22.5, "Zn": 14.9}}, "ground_state": {"method": "r²SCAN", "program": "our DFT code", "energy_above_hull_meV_per_atom": 86, "magnetic_order": "none"}, "run_times": {"this_property": ["Our DFT code, r²SCAN single point with Bader charges (6 atoms, 972 k-points): 14 s on 4 vCPUs (AMD EPYC)."]}}